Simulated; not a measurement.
{"series": "on Si(100)-(2×1), with one H on each dimer atom: Ta(NtBu)L₃ binds at Si–H and loses L as HL", "what_changes": "the ligand L", "about": "These values are gathered from the members' own records, and the series may have further members that aren't given here. A pair of members is compared in the methods that have both. The methods disagree on it if two put it in opposite orders, each by more than any stated margin, and it's otherwise too close to tell if one is within that margin. Signs are counted likewise. A percentage is null where the mean size is within the margin. Agreement between methods doesn't show that they're right.", "quantities": [{"quantity": "the adsorption energy, in eV", "methods_and_checks": [{"for": ["NEt₂"], "about": "Plane-wave PAW DFT on slabs in VASP 6.6.1, with no zero-point terms. A learned potential proposed the structures, r²SCAN+rVV10 converged them, and any other method is a single point on those. This sort of step hasn't been checked against measurements. Where 17 of our saddles' energies from the gas were set against experiments, mostly for small molecules on silicon and metals, r²SCAN+rVV10 was off by 0.38 eV on average (70% of their mean size), and too low in 16. On the same structures the error was 0.30 eV (55%) in rev-vdW-DF2, 0.28 eV (51%) in RPBE. These checks, and any counts of repeated searches, are from calculations in our DFT code, another code. On our DFT code's structures for 81 cases, VASP's barriers and energies differed from that code's by a mean 0.016 eV in r²SCAN+rVV10 (1.4% of their mean size), by 0.009 eV or less in HSE06-D3(BJ) and RPBE (under 1%), and by 0.031 eV in rev-vdW-DF2 (3%). In the 38 quickest of 64 cases that were repeated whole, r²SCAN+rVV10's values differed by a median 0.013 eV (1%). But three of those searches ended with another path or site, and had values up to fourfold, or 1.5 eV, apart. RPBE has no dispersion term, so can put a state that dispersion binds, as it does a large adsorbed molecule, far too high. The methods' agreement is therefore also counted without it. A value “on a cluster” is a hybrid's on the slab, corrected to the named method on a cluster that is cut from it, and so isn't independent of that hybrid's."}, {"for": ["NMe₂"], "about": "Plane-wave PAW DFT on slabs in VASP 6.6.1, with no zero-point terms. A learned potential proposed the structures, r²SCAN+rVV10 converged them, and any other method is a single point on those. This sort of step hasn't been checked against measurements. Where 17 of our saddles' energies from the gas were set against experiments, mostly for small molecules on silicon and metals, r²SCAN+rVV10 was off by 0.38 eV on average (70% of their mean size), and too low in 16. On the same structures the error was 0.30 eV (55%) in rev-vdW-DF2, 0.28 eV (51%) in RPBE. These checks, and any counts of repeated searches, are from calculations in our DFT code, another code. On our DFT code's structures for 81 cases, VASP's barriers and energies differed from that code's by a mean 0.016 eV in r²SCAN+rVV10 (1.4% of their mean size), by 0.009 eV or less in HSE06-D3(BJ) and RPBE (under 1%), and by 0.031 eV in rev-vdW-DF2 (3%). In the 38 quickest of 64 cases that were repeated whole, r²SCAN+rVV10's values differed by a median 0.013 eV (1%). But three of those searches ended with another path or site, and had values up to fourfold, or 1.5 eV, apart. RPBE has no dispersion term, so can put a state that dispersion binds, as it does a large adsorbed molecule, far too high. The methods' agreement is therefore also counted without it."}], "members": [{"member": "NEt₂", "note": "Its own record lists a doubt.", "r²SCAN+rVV10": -0.94, "HSE06-D3(BJ)": -1.13, "rev-vdW-DF2": -0.97, "RPBE": 0.53}, {"member": "NMe₂", "note": "Its own record lists a doubt.", "r²SCAN+rVV10": -0.75, "HSE06-D3(BJ)": -0.94, "rev-vdW-DF2": -0.75, "RPBE": 0.56}], "agreement": {"margin": 0.03, "all methods but RPBE": {"on_each_member's_sign": {"agree": 2, "disagree": 0}, "on_each_pair's_order": {"agree": 1, "disagree": 0}}, "all methods": {"on_each_member's_sign": {"agree": 0, "disagree": 2}, "on_each_pair's_order": {"agree": 0, "disagree": 0, "too_close_to_tell": 1}}, "HSE06-D3(BJ) against r²SCAN+rVV10": {"on_each_member's_sign": {"agree": 2, "disagree": 0}, "on_each_pair's_order": {"agree": 1, "disagree": 0}, "mean_difference": -0.19, "mean_absolute_difference_as_percent_of_the_mean_size": 22.5, "mean_absolute_difference_in_changes_between_members_as_percent_of_their_mean_size": 0.0}, "rev-vdW-DF2 against r²SCAN+rVV10": {"on_each_member's_sign": {"agree": 2, "disagree": 0}, "on_each_pair's_order": {"agree": 1, "disagree": 0}, "mean_difference": -0.015, "mean_absolute_difference_as_percent_of_the_mean_size": 1.8, "mean_absolute_difference_in_changes_between_members_as_percent_of_their_mean_size": 15.8}, "RPBE against r²SCAN+rVV10": {"on_each_member's_sign": {"agree": 0, "disagree": 2}, "on_each_pair's_order": {"agree": 0, "disagree": 0, "too_close_to_tell": 1}, "mean_difference": 1.39, "mean_absolute_difference_as_percent_of_the_mean_size": 164.5, "mean_absolute_difference_in_changes_between_members_as_percent_of_their_mean_size": 84.2}}}, {"quantity": "the reaction energy, in eV", "methods_and_checks": [{"for": ["NEt₂"], "about": "Plane-wave PAW DFT on slabs in VASP 6.6.1, with no zero-point terms. A learned potential proposed the structures, r²SCAN+rVV10 converged them, and any other method is a single point on those. This sort of step hasn't been checked against measurements. Where 17 of our saddles' energies from the gas were set against experiments, mostly for small molecules on silicon and metals, r²SCAN+rVV10 was off by 0.38 eV on average (70% of their mean size), and too low in 16. On the same structures the error was 0.30 eV (55%) in rev-vdW-DF2, 0.28 eV (51%) in RPBE. These checks, and any counts of repeated searches, are from calculations in our DFT code, another code. On our DFT code's structures for 81 cases, VASP's barriers and energies differed from that code's by a mean 0.016 eV in r²SCAN+rVV10 (1.4% of their mean size), by 0.009 eV or less in HSE06-D3(BJ) and RPBE (under 1%), and by 0.031 eV in rev-vdW-DF2 (3%). In the 38 quickest of 64 cases that were repeated whole, r²SCAN+rVV10's values differed by a median 0.013 eV (1%). But three of those searches ended with another path or site, and had values up to fourfold, or 1.5 eV, apart. RPBE has no dispersion term, so can put a state that dispersion binds, as it does a large adsorbed molecule, far too high. The methods' agreement is therefore also counted without it. A value “on a cluster” is a hybrid's on the slab, corrected to the named method on a cluster that is cut from it, and so isn't independent of that hybrid's."}, {"for": ["NMe₂"], "about": "Plane-wave PAW DFT on slabs in VASP 6.6.1, with no zero-point terms. A learned potential proposed the structures, r²SCAN+rVV10 converged them, and any other method is a single point on those. This sort of step hasn't been checked against measurements. Where 17 of our saddles' energies from the gas were set against experiments, mostly for small molecules on silicon and metals, r²SCAN+rVV10 was off by 0.38 eV on average (70% of their mean size), and too low in 16. On the same structures the error was 0.30 eV (55%) in rev-vdW-DF2, 0.28 eV (51%) in RPBE. These checks, and any counts of repeated searches, are from calculations in our DFT code, another code. On our DFT code's structures for 81 cases, VASP's barriers and energies differed from that code's by a mean 0.016 eV in r²SCAN+rVV10 (1.4% of their mean size), by 0.009 eV or less in HSE06-D3(BJ) and RPBE (under 1%), and by 0.031 eV in rev-vdW-DF2 (3%). In the 38 quickest of 64 cases that were repeated whole, r²SCAN+rVV10's values differed by a median 0.013 eV (1%). But three of those searches ended with another path or site, and had values up to fourfold, or 1.5 eV, apart. RPBE has no dispersion term, so can put a state that dispersion binds, as it does a large adsorbed molecule, far too high. The methods' agreement is therefore also counted without it."}], "members": [{"member": "NEt₂", "note": "Its own record lists a doubt.", "r²SCAN+rVV10": -0.39, "HSE06-D3(BJ)": -0.77, "rev-vdW-DF2": -0.48, "RPBE": 0.51}, {"member": "NMe₂", "note": "Its own record lists a doubt.", "r²SCAN+rVV10": -0.18, "HSE06-D3(BJ)": -0.53, "rev-vdW-DF2": -0.22, "RPBE": 0.61}], "agreement": {"margin": 0.03, "all methods but RPBE": {"on_each_member's_sign": {"agree": 2, "disagree": 0}, "on_each_pair's_order": {"agree": 1, "disagree": 0}}, "all methods": {"on_each_member's_sign": {"agree": 0, "disagree": 2}, "on_each_pair's_order": {"agree": 1, "disagree": 0}}, "HSE06-D3(BJ) against r²SCAN+rVV10": {"on_each_member's_sign": {"agree": 2, "disagree": 0}, "on_each_pair's_order": {"agree": 1, "disagree": 0}, "mean_difference": -0.365, "mean_absolute_difference_as_percent_of_the_mean_size": 128.1, "mean_absolute_difference_in_changes_between_members_as_percent_of_their_mean_size": 14.3}, "rev-vdW-DF2 against r²SCAN+rVV10": {"on_each_member's_sign": {"agree": 2, "disagree": 0}, "on_each_pair's_order": {"agree": 1, "disagree": 0}, "mean_difference": -0.065, "mean_absolute_difference_as_percent_of_the_mean_size": 22.8, "mean_absolute_difference_in_changes_between_members_as_percent_of_their_mean_size": 23.8}, "RPBE against r²SCAN+rVV10": {"on_each_member's_sign": {"agree": 0, "disagree": 2}, "on_each_pair's_order": {"agree": 1, "disagree": 0}, "mean_difference": 0.845, "mean_absolute_difference_as_percent_of_the_mean_size": 296.5, "mean_absolute_difference_in_changes_between_members_as_percent_of_their_mean_size": 52.4}}}]}